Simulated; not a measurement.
{"formula": "Ba2VOF6", "space_group": "Cc", "property": "spontaneous polarisation and its reversal", "method": {"name": "r²SCAN+U (U = 1 eV on V), with a search for a non-polar structure from which the Berry phase could be followed, at 0 K", "program": "The DFT code, with our own scripts for that search", "known_error": "The error of these figures isn't known, since our tests against measurement counted no such run."}, "notes": ["References were sought only in the crystal's primitive cell. An antipolar order that needs a larger cell wasn't tried, and could lie far lower, even below the crystal.", "The remaining notes are on the crystal's structure and ground state.", "In our tests on five chlorides and bromides, the gap in r²SCAN with a U was up to 1.5 eV too narrow. We have tested no fluoride, whose gap may be several eV too narrow.", "r²SCAN+U can choose the wrong magnetic order, or give one to a crystal that really has none.", "A U can give moments to a compound with one d electron that really has none, as it does the metal SrVO₃, and VO₂, whose ions really pair."], "caution": "Some of these results are doubtful; see the notes after them.", "values": {"spontaneous_polarisation_μC_per_cm2": null, "switching_barrier_upper_bound_meV_per_atom": null, "polar_well_depth_upper_bound_meV_per_atom": null, "ideal_switching_field_upper_bound_MV_per_cm": null}, "structure": {"cell": {"a": 11.385, "b": 9.262, "c": 7.188, "beta": 126.37}, "sites": [["Ba", "4a", 0, 0.1222, 0], ["Ba", "4a", 0.1999, 0.3298, 0.657], ["V", "4a", 0.373, 0.0089, 0.5729], ["O", "4a", 0.3693, 0.0583, 0.7896], ["F", "4a", 0.0551, 0.4092, 0.173], ["F", "4a", 0.1864, 0.0867, 0.8867], ["F", "4a", 0.2799, 0.1827, 0.3917], ["F", "4a", 0.3153, 0.46, 0.0501], ["F", "4a", 0.4699, 0.1702, 0.1962], ["F", "4a", 0.4997, 0.3513, 0.8714]], "relaxed_in": "r²SCAN+U (U = 1 eV on V)", "starting_structure": "a guess, made by putting other elements into another crystal's structure, and relaxing or resizing it with learned potentials"}, "ground_state": {"method": "r²SCAN+U", "program": "dft", "energy_above_hull_meV_per_atom": 0, "magnetic_order": "ferromagnetic", "kind_of_order_is_decided_in_this_method": false}, "notes_on_the_results": {"notes": ["Those differ slightly, which adds to the error of any difference between the runs, and can by itself fail a check.", "No polarisation or barrier is given. The reference is a non-polar structure halfway to the reversed crystal, but it came out with no gap, or one under 0.15 eV, which in a magnet may be a failing of the calculation. Each atom is taken straight to a nearby place of its kind in the reversed copy, so routes on which a group turns far, and most on which layers slide, aren't tried.", "Relaxed with its symmetry held, the reference has space group C2/c, and came out 141 meV per atom above the crystal.", "With its own axes and origin, it has a = 11.555 Å, b = 9.19 Å, c = 7.211 Å and beta = 123.56°, with Ba at 8f (0.1621, 0.3568, 0.1668), V at 4e (0, 0.004, 0.25), O at 4a (0, 0, 0), F at 4e (0, 0.2167, 0.25), F at 4e (0, 0.5235, 0.25), F at 8f (0.1246, 0.1669, 0.8652) and F at 8f (0.2071, 0.0798, 0.4034).", "This reference did relax, but we give no depth for the polar well where a calculation on its route failed or is in doubt.", "With a U this crystal's electrons have several states, which weren't searched again in the reference. That could therefore lie lower, so its energy, the well's depth and the field aren't given as values. Where a reference slides back into the crystal, it is relaxed again from a symmetric filling of the orbitals, which can leave it tens of meV per atom too high.", "The remaining notes are on the crystal's structure and ground state.", "The magnetic order is undecided, since the lowest states are too close to rank with confidence."]}, "run_times": {"this_property": ["r²SCAN+U relaxation, 4 runs (20 atoms, spin-polarised): from 20 s (60 k-points, 2 steps) to 44 s (5×5×5 k-mesh, 5 steps) on 16 vCPUs (AMD EPYC), summing to 2.3 min.", "r²SCAN+U single point, 2 runs (20 atoms, spin-polarised): 28 s (5×5×5 k-mesh) and 31 s (140 k-points) on 16 vCPUs (AMD EPYC).", "r²SCAN+U single point with band energies, 6 runs (20 atoms, 5×5×5 k-mesh, spin-polarised): from 52 s (bands at 13 k-points) to 67 s (bands at 110 k-points) on 16 vCPUs (AMD EPYC), summing to 5.8 min.", "r²SCAN+U single point with Berry-phase polarisation, 4 runs (20 atoms, 4×4×4 k-mesh, spin-polarised): 77 s to 2.0 min each on 16 vCPUs (AMD EPYC), summing to 6.2 min.", "r²SCAN+U single point with Berry-phase polarisation, 3 runs (20 atoms, 4×4×4 k-mesh, spin-polarised): 20 to 26 s each on 16 vCPUs (AMD EPYC), summing to 68 s.", "Together these used 4.4 vCPU-hours."]}}